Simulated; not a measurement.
{"formula": "PdAu4In2", "space_group": "Cmmm", "property": "Bader charges", "method": {"name": "r²SCAN, with Bader's analysis of the density", "program": "our DFT code", "known_error": "In our tests on over 100 crystals, our DFT code's and VASP's mean charges of an element differed by 0.01 e in the median, and by about 0.3 e at most, in perchlorates, where our DFT code's match a calculation with all the electrons."}, "notes": ["Sites are numbered by element in the order of the structure's list, and are given only where an element's atoms differ by 0.05 e or more.", "A Bader charge is not an oxidation state: in a salt it's usually smaller, and in an alloy it also counts how the atoms share the space.", "Our own script averages the atoms' charges, and gives any maximum of the density on a bond between two like atoms of a non-metal or metalloid to those atoms.", "Electrons between the atoms, as in an electride, count as an atom's unless the density has a maximum there.", "The values leave out spin–orbit coupling."], "structure": {"cell": {"a": 7.721, "b": 8.688, "c": 4.032}, "sites": [["Pd", "2a", 0, 0, 0], ["Au", "4e", 0.25, 0.25, 0], ["Au", "4j", 0, 0.2531, 0.5], ["In", "4h", 0.2633, 0, 0.5]], "relaxed_in": "r²SCAN", "starting_structure": "a calculated one from the Alexandria database"}, "values": {"mean_charges_e": {"Pd": -0.24, "Au": -0.37, "In": 0.86}, "charges_of_unlike_sites_e": {"Au1": -0.35, "Au2": -0.4}, "mean_basin_volumes_Å3": {"Pd": 17.1, "Au": 20.8, "In": 17.4}}, "ground_state": {"method": "r²SCAN", "program": "our DFT code", "energy_above_hull_meV_per_atom": 19, "magnetic_order": "none"}, "run_times": {"this_property": ["Our DFT code, r²SCAN single point with Bader charges (7 atoms, 686 k-points): 32 s on 4 vCPUs (AMD EPYC)."]}}